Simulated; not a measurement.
{"formula": "Ti5Rh6Sn", "space_group": "Immm", "property": "plasma frequency and Fermi velocity", "method": {"name": "r²SCAN", "program": "The DFT code and BoltzTraP2 26.3.1", "known_error": "In our tests on 28 metals, its plasma frequencies missed the measured ones by 13% in the median and were mostly too high, most of all in the magnets Fe and FeSn, at 1.7 and 2.6 times the measured."}, "notes": ["BoltzTraP2 interpolated the bands from 720 irreducible k-points. The sums over the Fermi surface are at 300 K, without spin–orbit coupling. The plasma frequency is Drude's, unscreened. All electrons are taken to have one mean free path λ, which isn't calculated. Correlations that make electrons heavier are left out.", "These are the figures of the magnetic order that is given, and can change much with that order.", "The remaining notes are on the crystal's structure and ground state.", "r²SCAN can give a metal moments that are too large, or that the real one lacks, and can choose the wrong order."], "values": {"plasma_frequency_eV": 2.98, "rms_fermi_velocity_1e5_m_per_s": 3.19, "resistivity_times_mean_free_path_1e-16_ohm_m2": 19.9, "lowest_plasma_frequency_eV": 1.29, "highest_plasma_frequency_eV": 4.54, "resistivity_times_mean_free_path_along_best_axis_1e-16_ohm_m2": 9.96, "resistivity_times_mean_free_path_along_worst_axis_1e-16_ohm_m2": 77.0}, "structure": {"cell": {"a": 4.186, "b": 6.981, "c": 12.359}, "sites": [["Ti", "2a", 0, 0, 0], ["Ti", "4i", 0, 0, 0.3222], ["Ti", "4j", 0.5, 0, 0.1519], ["Rh", "4h", 0, 0.238, 0.5], ["Rh", "8l", 0, 0.2577, 0.1706], ["Sn", "2d", 0.5, 0, 0.5]], "relaxed_in": "r²SCAN", "starting_structure": "a calculated one from the Alexandria database"}, "ground_state": {"method": "r²SCAN", "program": "dft", "energy_above_hull_meV_per_atom": 32, "magnetic_order": "antiferromagnetic"}, "notes_on_the_results": {"notes": ["The plasma frequency is 4.54 eV along b, 2.09 along a and 1.29 along c, with a root mean square of 2.98. On their own k-mesh, these sums have 0.50 states per eV and atom at the Fermi level.", "The resistivity times λ is 9.96 × 10⁻¹⁶ Ω m² along b, 26.9 along a and 77.0 along c, with a harmonic mean of 19.9."]}, "run_times": {"this_property": ["r²SCAN single point with band energies, 13 runs (24 atoms, 240 k-points, spin-polarised): from 59 s (bands at 48 k-points) to 2.5 min (bands at 160 k-points) on 16 vCPUs (AMD EPYC), summing to 24 min.", "BoltzTraP2, band interpolation and Boltzmann transport, 4 runs (24 atoms): from 5 s (26 bands, 48 irreducible k-points) to 10 s (30 bands, 720 irreducible k-points) on 4 vCPUs (AMD EPYC), summing to 28 s.", "Together these used 6.4 vCPU-hours."]}}